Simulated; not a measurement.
{"formula": "Rb2CePd3F12", "space_group": "R-3m", "property": "effective masses", "method": {"name": "r²SCAN without spin–orbit coupling or phonons, as the bare bands' conductivity masses, averaged over each edge's carriers at 300 K", "program": "The DFT code and BoltzTraP2 26.3.1"}, "notes": ["A carrier's mass is the harmonic mean over directions.", "The distance to the next band is the least at one k-point, among the states within 0.1 eV of the edge.", "Spin–orbit coupling splits a degenerate valence top, and can make the holes' density-of-states mass lighter.", "Values are capped at 50 mₑ. A heavier mass is only rough, and the interpolation's noise can make it far too light.", "Coordinates of k are in the reciprocal axes of the conventional cell.", "The remaining notes are on the crystal's structure and ground state.", "In our tests on compounds of Rh, Ir, Pd, Pt or Au with oxygen or a halogen, the gap in r²SCAN was typically 30 to 50% narrower than HSE06's, which may itself be too wide."], "caution": "Some of these results are doubtful; see the notes after them.", "values": {"electron_mass_mₑ": 22, "electron_masses_by_direction_mₑ": {"in the ab plane": 15, "along c": "over 50"}, "electron_density_of_states_mass_mₑ": 22, "effective_density_of_conduction_states_at_300_K_per_cm3": 2.6e+21, "conduction_bottom_at": "near k = (0.32, 0.36, 0.5)", "distance_to_the_next_conduction_band_eV": 0.05, "hole_mass_mₑ": 4.4, "hole_masses_by_direction_mₑ": {"in the ab plane": 3.0, "along c": "over 50"}, "hole_density_of_states_mass_mₑ": 8.5, "effective_density_of_valence_states_at_300_K_per_cm3": 6.3e+20, "valence_top_at": "zone-boundary point k = (0, 0, 1.5)", "distance_to_the_next_valence_band_eV": 0.0}, "structure": {"cell": {"a": 6.64, "c": 24.83}, "sites": [["Rb", "6c", 0, 0, 0.3762], ["Ce", "3a", 0, 0, 0], ["Pd", "9d", 0.5, 0, 0.5], ["F", "18h", 0.1438, 0.8562, 0.2], ["F", "18h", 0.1591, 0.8409, 0.9542]], "relaxed_in": "r²SCAN", "starting_structure": "a calculated one from the Alexandria database"}, "ground_state": {"method": "r²SCAN", "program": "dft", "energy_above_hull_meV_per_atom": 108, "magnetic_order": "none"}, "notes_on_the_results": {"notes": ["Electrons, whose edge lies at a point near k = (0.32, 0.36, 0.5): 14.6 mₑ in the ab plane and 3700 along c, with a harmonic mean of 21.9. Their density-of-states mass, with all bands and valleys, is 22.3 mₑ. At the edge's own wavevector, the next band lies 0.40 eV higher. Among the states within 0.1 eV of the edge, that vertical distance falls to about 0.05 eV.", "Holes, whose edge lies at the zone-boundary point k = (0, 0, 1.5): 2.95 mₑ in the ab plane and 420 along c, with a harmonic mean of 4.41. Their density-of-states mass, with all bands and valleys, is 8.55 mₑ. Two bands meet at the edge, to within 5 meV.", "HSE06 puts the conduction bottom at zone-boundary point k = (0, 0.5, 1), so the electrons' masses may differ from these.", "The gap of these bands, 1.33 eV, is well under HSE06's with spin–orbit coupling, 3.08, so their edges may be other states than the real ones, or have other shapes.", "The conduction band may be cerium's 4f, which r²SCAN misplaces."], "on_the_method": {"known_error": "We have no test on bands as narrow as its electrons' and holes', whose masses depend strongly on the functional, and whose real carriers often hop as small polarons."}}, "run_times": {"this_property": ["r²SCAN single point with band energies, 2 runs (18 atoms, 36 k-points): 8 s (bands at 1 k-point) and 14 s (bands at 28 k-points) on 4 vCPUs (Intel Xeon).", "r²SCAN single point with band energies, 4 runs (18 atoms, 36 k-points): from 11 s (bands at 69 k-points) to 67 s (bands at 320 k-points) on 16 vCPUs (Intel Xeon), summing to 2.4 min.", "BoltzTraP2, band interpolation and Boltzmann transport (18 atoms, 6 bands, 201 irreducible k-points): 4 s on 4 vCPUs (AMD EPYC).", "Together these used 40 vCPU-minutes."]}}